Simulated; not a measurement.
{"formula": "Rb2KVH6", "space_group": "Fm-3m", "property": "magnetic ground state among collinear orders", "method": {"name": "r²SCAN", "program": "dft", "known_error": "On insulators without a U in our tests, it told rightly whether a magnet has a net moment or is an antiferromagnet in 124 of 135, missed measured ordered moments by 0.4 μB on average, and gave an order to 9 of 22 that really have none. Its competing phases and elements may have used any of our builds. Put on one zero, their energies agreed within 0.13 meV per atom in nine of ten, but about one magnetic run in fifty ended in another state."}, "notes": ["The moments are spins alone, and a site's is that within a sphere whose radius is about 0.4 of its atom's shortest bond."], "caution": "Some of these results are doubtful; see the notes after them.", "structure": {"cell": {"a": 8.78}, "sites": [["Rb", "8c", 0.25, 0.25, 0.25], ["K", "4a", 0, 0, 0], ["V", "4b", 0.5, 0.5, 0.5], ["H", "24e", 0.294, 0, 0]], "relaxed_in": "r²SCAN", "starting_structure": "a calculated one from the Alexandria database"}, "values": {"magnetic_order": "ferromagnetic", "kind_of_order_is_decided_in_this_method": false, "net_moment_μB_per_formula_unit": 2.0, "magnetisation_T": 0.14, "site_moments_μB": {"V": 1.32}, "list_of_orders_from_another_structure_or_filling": [{"order": "spins opposed in half of the V–V pairs at 6.20 Å", "energy_meV_per_magnetic_atom": -191}, {"order": "spins opposed in 2/3 of the V–V pairs at 6.20 Å", "energy_meV_per_magnetic_atom": -61}, {"order": "parallel spins", "energy_meV_per_magnetic_atom": 0}, {"order": "no moments", "energy_meV_per_magnetic_atom": 1173}]}, "ground_state": {"method": "r²SCAN", "program": "dft", "energy_above_hull_meV_per_atom": 35}, "notes_on_the_results": {"notes": ["By their coarse meshes of k-points, the list's energies can be several meV off.", "The magnetic order is undecided, since an order that lay near or below parallel spins in rougher runs has no final run on this structure. The values are for the lowest that has one.", "This is the lowest state found from four collinear starts. The list's distances and energies, per V, are from rougher runs with fewer k-points, on the structure to which parallel spins first relaxed. With the two compared states relaxed and with the full k-points, the best other state lies 248 meV per V higher.", "Parallel spins gain 319 meV per V by a distortion that changes the crystal's symmetry, to which an opposed order led.", "A distortion to a lower symmetry shifts atoms by up to 0.03 Å, which is averaged out in the structure that is given.", "Another order, which lay 61 meV per V below parallel spins in the rougher runs, has no final run on this state's structure. So their lead may be smaller.", "The list is from before parallel spins gained 319 meV per V, so its differences hold much of that gain, and aren't couplings of the spins.", "Without a U, the gap in r²SCAN of a compound with moments on an open d shell can be several times too narrow."]}}